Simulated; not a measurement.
{"formula": "SrPd2As", "space_group": "Pnma", "property": "optical response and colour of a metal", "method": {"name": "r²SCAN", "program": "dft", "known_error": "In our tests on 21 metals, its reflectance near 633 nm missed the measured one by 4 percentage points in the median, but by 19 to 28 in copper, TiN and AuAl₂, and in an earlier test by 38 in VN."}, "notes": ["The spectrum is that of independent particles, without local fields or spin–orbit coupling. The free electrons' damping isn't calculated, but taken as 0.1 eV. The transitions between bands are smeared by 0.1 eV, and their lifetimes, which would smooth peaks and dips, are left out.", "A reflectance is a flat surface's at normal incidence, and the colour is that of its mirror reflection in daylight. They and ε are means over polarisations. The film is free-standing and has that mean ε, and the sunlight is AM1.5G. The sphere is far smaller than the wavelength, and a value for a range is a mean over photon energy.", "The lowest plasmon is taken as the first energy at which ε₁ rises through zero with an ε₂ under 2, or under 5 if that zero is sharp. The strongest peak of energy loss can lie far higher. Over 8 eV ε₁ often grazes zero, so the plasmon can be many eV wide, and another zero could have counted. Its energy hasn't been tested against measurement."], "structure": {"cell": {"a": 7.777, "b": 7.014, "c": 5.867}, "sites": [["Sr", "4c", 0.0239, 0.25, 0.139], ["Pd", "8d", 0.1686, 0.0524, 0.5884], ["As", "4c", 0.3674, 0.25, 0.853]], "relaxed_in": "r²SCAN", "starting_structure": "a calculated one from the Alexandria database"}, "values": {"unscreened_plasma_energy_of_free_electrons_eV": 2.4, "least_unscreened_plasma_energy_over_polarisations_eV": 1.45, "polarisation_of_plasmon_and_onset": "along b", "lowest_plasmon_eV": 11.9, "interband_onset_eV": null, "reflectance_percent": {"450 nm": 46, "550 nm": 42, "633 nm": 44, "650 nm": 44}, "permittivity_at_633_nm": {"ε1": 6.1, "ε2": 14}, "interband_ε2": {"0.5 eV": 27, "0.75 eV": 24, "1 eV": 16, "1.25 eV": 12, "1.5 eV": 12, "2 eV": 14, "3 eV": 12, "5 eV": 5.7}, "colour_CIELAB": {"L*": 71, "a*": 2, "b*": -3, "C*": 3}, "sunlight_absorbed_by_an_opaque_piece_percent": 55, "daylight_through_a_10_nm_film_percent": 32, "width_of_hyperbolic_range_eV": 0.0, "absorption_of_a_small_sphere_in_water_um2_per_um3": {"400 to 700 nm": 15, "700 to 1350 nm": 6.8}, "mean_interband_ε2_from_800_to_2500_nm": 17}, "ground_state": {"method": "r²SCAN", "program": "dft", "energy_above_hull_meV_per_atom": 62, "magnetic_order": "none"}, "notes_on_the_results": {"notes": ["The free electrons' plasma energy is 2.40 eV (2.4 along a, 3.1 along b and 1.4 along c). The plasmon is given for light polarised along b, where the crystal conducts best. That polarisation's ε₁ first rises through zero at 1.14 eV, but with an ε₂ of 13 that is too damped to count as a plasmon. The lowest zero that is sharp, or has little loss, is the plasmon at 11.90 eV.", "Up to 8 eV, the mean ε₂ of the transitions between bands has local peaks of 15 at 2.5 eV and 6.5 at 6.3 eV. For light polarised along b, the ε₂ of the transitions between bands is already over 1 at 0.3 eV, the lowest energy that is looked at, so no onset is given. A clear window, in which it stays under 1 just above the plasmon, is looked for only where the plasmon lies under 5 eV.", "At 633 nm, by axis, ε is 11 + 11i along a, 2.2 + 19i along b and 4.7 + 13i along c. Depending on the polarisation, it reflects 38% along a, 51% along b and 42% along c, a contrast of 13 points.", "The absorption of a small sphere of it in water has no strong, clear peak between 0.5 and 5 eV, but rises to 60 μm² per μm³ by 5 eV. The sphere's plasmon needs ε₁ near −3.5 and a small ε₂.", "From 2.84 eV to 4.56 eV, ε₁ is negative for one polarisation and positive for another, and that is the widest of several such stretches. But to count as hyperbolic it has to be larger in size than ε₂ in both, and no such range is 0.05 eV wide. Within that stretch it comes nearest at 3.12 eV, where ε is −0.98 + 12i along a, −3.1 + 11i along b and 2.7 + 7.4i along c."]}, "run_times": {"this_property": ["r²SCAN single point with independent-particle optics (16 atoms, 180 k-points, 90-point k-mesh for the optics, 276 bands, k·p interpolation between the k-points): 6.0 min on 4 vCPUs (Intel Xeon)."]}}